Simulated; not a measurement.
{"material": "amorphous Y₀.₇Tb₀.₃O₁.₀₉N₀.₂₇ on 4H-SiC", "family": "amorphous insulators on GaN and silicon carbide", "design": {"channel": "4H-SiC", "host": "Y", "guest": "Tb", "share": 0.3, "nitrogen": 0.2}, "what": "one cell of amorphous Y₀.₇Tb₀.₃O₁.₀₉N₀.₂₇", "formula": "Tb12Y29N11O45", "method": "Quenched from the melt with the learned potential PET-MAD, which also gave the vibrations, and relaxed with its cell in r²SCAN (our DFT code). The gap with vibrations is from one snapshot, so its difference from the gap at rest is noisy. A gap is at Γ. It passes over one filled level for every 20 anions, and up to as many empty ones that are spread over fewer than ten atoms. The optical permittivity is from r²SCAN in VASP.", "check_against_measurements": {"summary": "Barriers for holes were compared with 18 photoemission values from three groups, mostly of simple oxides on GaN. A change of insulator within one group's values was 0.63 eV off, against 1.03 eV for predicting no change, but among the metal oxides alone it was hardly better than predicting no change. Barriers for electrons failed the same check (1.6 eV off, no better than no change), and oxynitrides, the interface's own dipole and the other properties are unchecked.", "properties": {"barrier for holes": {"bar": "missed, with an error in a change of 0.63 eV, where 0.5 was allowed and predicting no change gives 1.03", "least_change_taken_as_resolved": "0.65 eV"}}, "failed": {"barrier for electrons": "an error in a change of 1.63 eV, against a bar of 0.50 and 1.60 for predicting no change"}}, "known_limit": "Against 12 measured cases on GaN and SiC, ten of this method's conduction edges were within about 0.8 eV, as often high as low. MgO's was about 3 eV too low, and that of an oxide of Al and Ti 1.5 eV too high. So a change in the barrier for electrons between insulators was no better than predicting none. Where our DFT code holds a lanthanide's 4f shell in the core, it uses pslibrary's PAW files with an added f projector. That projector was set by agreement with VASP, so a repeat in VASP isn't wholly independent.", "caveats": ["The learned potential treated Tb as Y. DFT has Tb with its 4f shell in the core, so the edges leave out any 4f levels.", "By our own rule, a cell is partly crystallised if its cations' strongest Bragg peak is over half a perfect crystal's. Glassy ones have 0.15 to 0.4 of it, and some lie between.", "The hybrid's gaps of these glasses can miss those of real films by about 2 eV either way. Silica's is 9.9 eV against a measured 8.9 (Afanas'ev and Stesmans, 2000), and MgO's barriers on GaN are 2.3 eV for holes and 0.1 for electrons, against a measured 1.2 and 2.8 (Supardan and colleagues, 2019)."], "quench_ps": 13.8, "partly_crystallised": false, "density_g_cm3": 5.508, "optical_permittivity_zz": 4.192, "gap_ev": {"r2scan": 2.527, "hse06": 3.236, "dielectric_dependent_pbe0": 3.873, "dielectric_dependent_pbe0_with_vibrations": 3.824}, "cations": {"Tb": {"anions_around": 5.417, "median_bond_angstrom": 2.291}, "Y": {"anions_around": 5.69, "median_bond_angstrom": 2.283}}, "largest_force_left_ev_angstrom": 0.054, "structure_from_learned_potential": {"lattice_angstrom": [[11.764, 0.0, 0.0], [0.0, 11.764, 0.0], [0.0, 0.0, 11.764]], "sites_fractional": [["O", 0.1652, 0.6982, 0.7719], ["Tb", 0.8577, 0.9128, 0.8749], ["Tb", 0.5903, 0.7631, 0.8477], ["Tb", 0.8074, 0.9335, 0.1943], ["O", 0.4805, 0.6886, 0.7163], ["O", 0.2492, 0.9589, 0.9377], ["O", 0.2804, 0.56, 0.5958], ["Y", 0.7748, 0.3826, 0.6066], ["O", 0.5098, 0.1324, 0.8764], ["Y", 0.1502, 0.0923, 0.0174], ["N", 0.6073, 0.3253, 0.9855], ["Y", 0.9296, 0.3663, 0.3771], ["Tb", 0.3654, 0.0408, 0.8135], ["O", 0.5172, 0.3778, 0.2068], ["O", 0.4411, 0.8568, 0.247], ["O", 0.0319, 0.212, 0.3255], ["O", 0.8577, 0.7991, 0.4766], ["Y", 0.7758, 0.5131, 0.8543], ["N", 0.8485, 0.2298, 0.5139], ["O", 0.7138, 0.5627, 0.6786], ["O", 0.0646, 0.1891, 0.7087], ["Tb", 0.5404, 0.4882, 0.0521], ["O", 0.3325, 0.8217, 0.4875], ["Y", 0.6524, 0.4539, 0.3354], ["O", 0.5562, 0.5622, 0.4561], ["Y", 0.2634, 0.7975, 0.3192], ["Y", 0.6556, 0.2462, 0.1725], ["N", 0.6379, 0.6112, 0.9417], ["O", 0.8864, 0.7573, 0.2015], ["Y", 0.5079, 0.0278, 0.3108], ["O", 0.3398, 0.1065, 0.3632], ["O", 0.8158, 0.337, 0.789], ["Y", 0.4248, 0.2386, 0.0104], ["N", 0.7343, 0.8694, 0.0241], ["Y", 0.9578, 0.4533, 0.119], ["Y", 0.0458, 0.626, 0.9097], ["Y", 0.746, 0.6839, 0.0852], ["O", 0.9353, 0.5827, 0.7613], ["N", 0.8204, 0.3395, 0.2229], ["Y", 0.925, 0.6591, 0.3644], ["O", 0.8093, 0.4936, 0.4463], ["O", 0.2762, 0.9164, 0.7016], ["Y", 0.6286, 0.026, 0.9919], ["Y", 0.8431, 0.7113, 0.6453], ["Y", 0.1647, 0.0841, 0.296], ["Y", 0.9252, 0.1841, 0.1638], ["Y", 0.1202, 0.8824, 0.8104], ["O", 0.27, 0.2002, 0.8865], ["N", 0.5914, 0.2235, 0.367], ["Tb", 0.3134, 0.005, 0.5331], ["O", 0.7631, 0.1019, 0.1175], ["O", 0.1086, 0.3722, 0.5435], ["O", 0.025, 0.6559, 0.5328], ["O", 0.3335, 0.6259, 0.3204], ["O", 0.1515, 0.425, 0.8006], ["Y", 0.2665, 0.5486, 0.1484], ["Y", 0.0982, 0.5441, 0.6596], ["Y", 0.9377, 0.1962, 0.8474], ["N", 0.6225, 0.6016, 0.2132], ["O", 0.9741, 0.8589, 0.6966], ["O", 0.2464, 0.4077, 0.2638], ["O", 0.5122, 0.1078, 0.1298], ["O", 0.7472, 0.8105, 0.7664], ["Tb", 0.5354, 0.5293, 0.6325], ["Y", 0.2395, 0.4771, 0.4315], ["Y", 0.512, 0.6907, 0.3315], ["Y", 0.3765, 0.2832, 0.2824], ["O", 0.359, 0.429, 0.0258], ["N", 0.1284, 0.0177, 0.4711], ["O", 0.9906, 0.0033, 0.17], ["O", 0.3608, 0.3465, 0.4634], ["N", 0.1158, 0.5191, 0.0455], ["O", 0.0158, 0.0293, 0.8924], ["O", 0.2453, 0.7371, 0.1198], ["O", 0.7674, 0.0893, 0.8596], ["O", 0.2691, 0.1967, 0.129], ["Y", 0.0273, 0.1766, 0.5278], ["Tb", 0.1824, 0.3627, 0.9702], ["Tb", 0.7076, 0.1063, 0.4631], ["Y", 0.4821, 0.2321, 0.5379], ["N", 0.5942, 0.3382, 0.6517], ["O", 0.0093, 0.5107, 0.2905], ["O", 0.5233, 0.0453, 0.5105], ["O", 0.4837, 0.9019, 0.9297], ["N", 0.0183, 0.26, 0.0163], ["O", 0.8771, 0.5696, 0.0022], ["Tb", 0.0611, 0.8245, 0.1421], ["Tb", 0.3168, 0.7319, 0.6543], ["O", 0.0805, 0.7799, 0.3326], ["Tb", 0.215, 0.2851, 0.6983], ["Y", 0.03, 0.8543, 0.5121], ["Y", 0.6482, 0.245, 0.8201], ["Y", 0.3555, 0.8769, 0.0716], ["O", 0.015, 0.8019, 0.9574], ["O", 0.2124, 0.9494, 0.1765], ["O", 0.691, 0.9819, 0.3273], ["O", 0.3435, 0.152, 0.653]]}, "structure_after_r2scan": {"lattice_angstrom": [[11.484, -0.241, 0.248], [-0.241, 11.829, 0.207], [0.248, 0.207, 11.909]], "sites_fractional": [["O", 0.1567, 0.7023, 0.7467], ["Tb", 0.8557, 0.9203, 0.8726], ["Tb", 0.573, 0.7686, 0.8498], ["Tb", 0.8103, 0.936, 0.1926], ["O", 0.4878, 0.6976, 0.7083], ["O", 0.2392, 0.9522, 0.9528], ["O", 0.3181, 0.5497, 0.605], ["Y", 0.7928, 0.3919, 0.6135], ["O", 0.5103, 0.1393, 0.8992], ["Y", 0.1432, 0.0978, 0.0196], ["N", 0.615, 0.3541, 0.9772], ["Y", 0.9928, 0.383, 0.364], ["Tb", 0.3665, 0.0507, 0.8255], ["O", 0.4748, 0.3286, 0.1859], ["O", 0.4482, 0.8385, 0.2527], ["O", 0.0356, 0.198, 0.3349], ["O", 0.8899, 0.7643, 0.4959], ["Y", 0.73, 0.5016, 0.8674], ["N", 0.8418, 0.2335, 0.5294], ["O", 0.7026, 0.5658, 0.6916], ["O", 0.0696, 0.2027, 0.7036], ["Tb", 0.5192, 0.4892, 0.0722], ["O", 0.298, 0.8314, 0.4898], ["Y", 0.6947, 0.4417, 0.3502], ["O", 0.5712, 0.5541, 0.4561], ["Y", 0.2625, 0.7755, 0.3219], ["Y", 0.6536, 0.2519, 0.1754], ["N", 0.6126, 0.6218, 0.9562], ["O", 0.8861, 0.7587, 0.2023], ["Y", 0.4989, 0.0132, 0.3099], ["O", 0.3288, 0.0916, 0.3625], ["O", 0.8182, 0.3423, 0.7919], ["Y", 0.4158, 0.2368, 0.0339], ["N", 0.7361, 0.8753, 0.0323], ["Y", 0.9363, 0.4534, 0.0944], ["Y", 0.0266, 0.6319, 0.8862], ["Y", 0.7446, 0.6862, 0.0794], ["O", 0.935, 0.5794, 0.7306], ["N", 0.8351, 0.3402, 0.2301], ["Y", 0.9467, 0.6641, 0.3571], ["O", 0.8535, 0.4957, 0.4427], ["O", 0.2908, 0.9164, 0.7119], ["Y", 0.6297, 0.0289, 1.0], ["Y", 0.8256, 0.7168, 0.6615], ["Y", 0.1433, 0.0433, 0.3087], ["Y", 0.9323, 0.1911, 0.1724], ["Y", 0.1218, 0.8908, 0.8117], ["O", 0.2739, 0.1979, 0.9075], ["N", 0.6097, 0.2544, 0.3688], ["Tb", 0.3111, 0.0149, 0.5421], ["O", 0.7669, 0.1113, 0.1235], ["O", 0.1016, 0.3832, 0.5317], ["O", 0.122, 0.635, 0.4718], ["O", 0.3486, 0.6084, 0.3052], ["O", 0.1642, 0.4283, 0.7698], ["Y", 0.2113, 0.5377, 0.155], ["Y", 0.0973, 0.5438, 0.6432], ["Y", 0.9393, 0.2041, 0.8455], ["N", 0.6383, 0.5735, 0.2135], ["O", 0.9725, 0.8508, 0.7064], ["O", 0.1977, 0.4034, 0.295], ["O", 0.516, 0.0967, 0.1384], ["O", 0.734, 0.8268, 0.7702], ["Tb", 0.5254, 0.5287, 0.6326], ["Y", 0.2635, 0.4958, 0.4391], ["Y", 0.5284, 0.6692, 0.3218], ["Y", 0.3266, 0.2708, 0.2925], ["O", 0.3325, 0.4318, 0.0411], ["N", 0.1171, 0.0153, 0.4976], ["O", 0.0032, 0.0083, 0.1619], ["O", 0.3409, 0.3306, 0.4812], ["N", 0.0993, 0.5214, 0.0109], ["O", 0.0191, 0.035, 0.8833], ["O", 0.2329, 0.7244, 0.1289], ["O", 0.7668, 0.095, 0.8639], ["O", 0.2513, 0.1819, 0.1486], ["Y", 0.0161, 0.1727, 0.5354], ["Tb", 0.182, 0.374, 0.9412], ["Tb", 0.7096, 0.1203, 0.4489], ["Y", 0.4923, 0.2428, 0.5345], ["N", 0.5966, 0.343, 0.6557], ["O", 0.0196, 0.5349, 0.242], ["O", 0.5207, 0.0575, 0.5012], ["O", 0.4815, 0.9094, 0.9327], ["N", 0.0167, 0.2643, 0.0111], ["O", 0.857, 0.5729, 0.9812], ["Tb", 0.0668, 0.826, 0.1316], ["Tb", 0.3221, 0.7352, 0.6501], ["O", 0.0773, 0.8187, 0.3309], ["Tb", 0.2273, 0.3004, 0.6596], ["Y", 0.0633, 0.8377, 0.5294], ["Y", 0.6458, 0.2481, 0.8198], ["Y", 0.3574, 0.8679, 0.0774], ["O", 0.0093, 0.8005, 0.9521], ["O", 0.2309, 0.9328, 0.1912], ["O", 0.6886, 0.9832, 0.3259], ["O", 0.3516, 0.1558, 0.6615]]}, "run_times": ["r²SCAN and HSE06 on the channel's crystal in our DFT code (8 atoms): 8 s on 16 vCPUs (Intel Xeon).", "melt, quench and vibrations of the glass with PET-MAD, 6 runs (97 atoms): 1,461 to 2,241 s each on 4 vCPUs (AMD EPYC).", "r²SCAN relaxation of the glass in our DFT code, 6 runs (97 atoms): 212 to 545 s each on 16 vCPUs (Intel Xeon).", "levels of the glass in our DFT code, once with HSE06 and twice with dielectric-dependent PBE0, 6 runs (97 atoms): 328 to 853 s each on 16 vCPUs (Intel Xeon).", "melt and quench of the insulator on the channel with PET-MAD, 10 runs (273 atoms): 645 to 2,312 s each on 16 vCPUs (AMD EPYC, Intel Xeon).", "r²SCAN relaxation of the stack in our DFT code, 10 runs (369 atoms): 229 to 642 s each on 16 vCPUs (Intel Xeon)."]}